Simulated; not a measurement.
{"material": "amorphous SiO₂/largely crystalline HfO₂ with an oxide layer of 75% B and 25% Sm", "family": "dipole layers between amorphous silica and largely crystalline hafnia", "design": {"dopant": "Sm", "codopant": "B", "share": 75}, "added_cations_1e14_per_cm2": {"B": 5.44, "Sm": 1.81}, "method": "Learned potentials made this structure. NEP89 quenched the two films, and PET-MAD relaxed them, and then, with every mass set to 25 u, melted the middle of the stack at 5000 K, held it at 3200 K for 4.5 ps, cooled it to 1400 K in 9 ps and then to 100 K, and relaxed it. r²SCAN in our DFT code at 500 eV (PAW, Γ point, dipole correction) then relaxed it for up to 12 steps, towards 0.12 eV/Å. Atoms tagged 0 stayed where the potentials put them, and those tagged 2 moved as one body. The undoped stacks' and crystalline oxides' values were calculated beforehand in our DFT code, with the same PAW files. A threshold shift is the vacuum step of a blank, which is the same stack with a layer of HfO₂, less this stack's. The learned potential is poor for open 4f shells, so it melted Y in place of Sm, and only the DFT relaxation tells the two apart. There Sm is trivalent, with its 4f electrons held in the core, so their levels are left out of the gap.", "check_against_measurements": "This method missed its check: for six elements, differences between mean shifts were 0.32 V off, where 0.25 was allowed and predicting no change gives 0.44. That supports a large change's direction, and not its size. The other quantities are unchecked. No measured shift was compared for B. No measured shift was compared for Sm.", "limits": "There is no silicon channel, gate metal or fixed charge, and the layer was put at the interface by hand. The potentials have no explicit long-range electrostatics. PET-MAD's energies favour large dipoles more than r²SCAN's do, so it probably exaggerates differences between layers. The slab's free faces can set its gap. The melt's height is fixed by an assumed volume for each oxide, which the added thickness mostly repeats.", "note": "This is one small glass. Its step scatters from glass to glass by 0.6 to 1.2 V, depending on the layer, so only the mean of many is a prediction. A state's shares are as our DFT code divides it among the atoms, and another division would give other shares.", "caution": "Some of these results are doubtful; see the notes after them.", "zero_of_the_shifts": "The blank only adds HfO₂ to HfO₂, which should shift nothing, yet its vacuum step lies 0.26 ± 0.05 V from that of the stack with no layer, for an unknown cause. So the zero of these shifts is unsure by about that much, and those from the blank were mostly more negative than the measured ones. This layer's mean shift is negative from the blank and positive from the stack with no layer, so the calculation doesn't show which way it moves a threshold.", "threshold_shift_of_all_cells_V": {"mean": -0.208, "standard_error": 0.078, "cells": 127, "mean_from_the_stack_with_no_layer": 0.052}, "r2SCAN": {"vacuum_step_hafnia_less_silica_eV": -0.67, "slab_gap_eV": 4.271, "highest_filled_state_shares": {"Si": 0.0, "O": 0.95, "Hf": 0.03, "B": 0.01, "Sm": 0.0}, "lowest_empty_state_shares": {"Si": 0.0, "O": 0.46, "Hf": 0.54, "B": 0.0, "Sm": 0.0}, "threshold_shift_V": -0.87, "largest_force_left_eV_per_angstrom": 0.12, "dopants": {"B": {"effective_coordination_number": 2.94, "oxygen_bond_angstrom": 1.37, "share_of_its_oxygens_on_Si": 0.19, "share_of_its_oxygens_on_Hf": 0.62}, "Sm": {"effective_coordination_number": 5.24, "oxygen_bond_angstrom": 2.339, "share_of_its_oxygens_on_Si": 0.33, "share_of_its_oxygens_on_Hf": 0.58}}, "Si_O_Si_bridges": 44, "oxygens_on_one_Si": 8, "O_O_bonds": 0}, "structure_from_the_learned_potentials": {"cell_angstrom": [10.5, 10.5, 30.0], "elements": "Si O Si O O O O Si Si Si O Si Si O O O O O Si O O O Si Si O O Si O O Si Si O Si O O O O O Si O O Si O O O O O Si Si O O O O Si Si O O O O O O Si Si O O O O Si O Si O O O Hf Hf O Hf Hf O Hf Hf O O O O O O O O O Hf Hf Hf O O O O O O O Hf Hf Hf Hf O O O O Hf O O O Hf O O Hf O O O O O Hf O O O O O Hf O O O O Hf O Hf Hf Hf Hf O O O O O Hf B O O O O Sm B O B O B O B Sm O O B O O O", "tags": "11111001000011011001110101010110000100111000010100101100000111001011101122211121121121111122211112121112121211111212221211212212111211111211122111111111111111111111", "positions_angstrom": [[6.088, 6.746, 9.841], [8.977, 0.687, 13.13], [1.836, 7.176, 11.829], [3.52, 0.307, 12.233], [7.107, 0.707, 9.843], [4.228, 0.771, 6.432], [3.615, 0.023, 8.787], [0.216, 5.339, 10.134], [8.544, 1.323, 6.548], [1.654, 8.799, 7.052], [7.317, 7.693, 6.53], [6.32, 3.353, 6.584], [8.821, 4.69, 14.265], [7.211, 3.214, 10.525], [10.498, 6.438, 8.974], [4.71, 8.08, 13.091], [0.585, 6.21, 11.453], [3.289, 8.769, 6.883], [4.272, 9.977, 7.402], [6.59, 7.59, 11.119], [0.778, 0.577, 12.558], [1.74, 8.824, 11.617], [1.027, 1.058, 6.264], [6.359, 2.151, 9.638], [3.034, 5.487, 8.449], [5.02, 1.764, 10.524], [7.544, 6.204, 7.172], [9.244, 4.776, 10.45], [8.376, 9.32, 8.412], [5.003, 0.845, 11.871], [8.565, 3.617, 11.308], [3.107, 3.1, 7.558], [0.102, 6.146, 7.394], [7.594, 2.522, 6.0], [7.888, 10.376, 6.132], [9.67, 2.424, 11.27], [9.104, 5.886, 6.865], [1.35, 9.315, 8.594], [2.051, 10.385, 11.767], [9.573, 10.46, 10.53], [8.12, 8.242, 15.831], [2.081, 4.222, 8.094], [1.308, 1.248, 7.869], [0.946, 4.78, 7.086], [2.177, 1.953, 5.485], [4.058, 2.559, 14.762], [8.712, 1.345, 8.193], [6.086, 8.466, 12.416], [7.343, 9.203, 7.132], [6.665, 4.953, 6.592], [5.589, 1.789, 13.075], [1.139, 9.95, 6.005], [6.022, 10.076, 12.004], [3.857, 6.218, 9.596], [8.544, 0.18, 9.316], [5.803, 9.532, 7.524], [6.145, 2.661, 8.063], [0.892, 7.412, 6.744], [7.179, 6.339, 8.751], [8.329, 4.029, 12.852], [1.228, 4.147, 9.549], [9.816, 0.936, 11.812], [2.012, 0.276, 8.98], [4.918, 3.121, 5.747], [2.929, 6.704, 10.77], [10.025, 1.533, 5.903], [1.763, 0.776, 10.441], [8.648, 7.851, 14.357], [5.169, 5.416, 10.217], [3.613, 2.255, 6.258], [4.798, 7.478, 9.094], [7.418, 8.496, 13.409], [2.04, 9.642, 22.666], [9.046, 7.971, 23.796], [0.307, 5.534, 22.188], [0.286, 6.334, 20.291], [9.066, 2.607, 21.503], [0.208, 0.019, 14.542], [9.056, 4.545, 22.693], [3.796, 1.032, 19.161], [5.801, 7.082, 19.846], [7.297, 6.726, 23.924], [6.461, 2.459, 15.057], [7.306, 1.069, 21.402], [5.544, 1.579, 23.37], [0.383, 10.164, 17.462], [5.647, 1.981, 19.626], [0.293, 3.62, 21.147], [0.159, 1.059, 21.342], [5.173, 10.032, 19.081], [3.787, 0.243, 23.203], [7.288, 0.243, 23.215], [5.544, 7.979, 23.79], [7.097, 8.726, 20.15], [3.735, 3.702, 20.977], [8.899, 6.287, 14.055], [3.758, 6.484, 20.23], [3.799, 9.165, 24.506], [1.898, 1.735, 19.63], [9.047, 1.575, 23.386], [5.203, 9.613, 16.975], [2.828, 1.979, 16.158], [7.032, 0.319, 19.493], [3.807, 5.538, 22.186], [3.62, 2.705, 17.85], [2.046, 1.579, 23.368], [9.222, 7.557, 18.199], [2.035, 7.072, 21.989], [7.512, 4.079, 18.935], [3.818, 1.175, 21.364], [7.611, 6.182, 20.233], [0.322, 8.851, 20.471], [1.998, 2.624, 21.561], [5.557, 4.551, 22.683], [3.537, 0.304, 17.174], [0.286, 0.241, 23.213], [5.537, 7.071, 21.984], [3.796, 6.724, 23.927], [5.699, 5.087, 19.205], [0.292, 9.161, 24.515], [9.004, 10.05, 19.247], [8.987, 9.514, 17.203], [7.286, 9.164, 24.515], [4.68, 7.911, 15.85], [2.056, 4.549, 22.685], [0.297, 6.72, 23.933], [7.26, 3.694, 21.12], [7.312, 5.535, 22.186], [2.464, 9.582, 19.468], [5.516, 7.592, 17.894], [0.161, 6.281, 16.857], [5.546, 9.644, 22.654], [3.134, 8.211, 14.505], [7.672, 4.448, 15.375], [0.674, 0.07, 19.424], [9.023, 7.969, 20.181], [5.488, 2.66, 21.587], [2.043, 7.974, 23.795], [0.922, 1.928, 15.103], [8.552, 2.361, 19.479], [7.099, 10.356, 17.432], [9.05, 7.068, 21.988], [9.04, 9.638, 22.669], [1.907, 7.603, 19.985], [6.967, 3.435, 15.951], [1.642, 3.711, 16.293], [9.065, 0.351, 15.687], [2.131, 9.928, 14.586], [2.033, 7.443, 15.977], [3.665, 4.809, 18.418], [1.443, 6.796, 16.968], [9.996, 8.701, 14.096], [0.693, 3.295, 15.415], [6.808, 3.282, 17.254], [9.595, 6.276, 17.705], [8.884, 5.18, 18.021], [5.289, 2.293, 14.323], [7.256, 0.278, 14.441], [5.362, 10.341, 15.187], [10.195, 3.996, 14.786], [4.918, 6.925, 16.789], [2.12, 6.609, 18.188], [2.198, 6.935, 13.344], [4.569, 5.664, 16.705]]}, "structure_after_r2SCAN": {"cell_angstrom": [10.5, 10.5, 30.0], "elements": "Si O Si O O O O Si Si Si O Si Si O O O O O Si O O O Si Si O O Si O O Si Si O Si O O O O O Si O O Si O O O O O Si Si O O O O Si Si O O O O O O Si Si O O O O Si O Si O O O Hf Hf O Hf Hf O Hf Hf O O O O O O O O O Hf Hf Hf O O O O O O O Hf Hf Hf Hf O O O O Hf O O O Hf O O Hf O O O O O Hf O O O O O Hf O O O O Hf O Hf Hf Hf Hf O O O O O Hf B O O O O Sm B O B O B O B Sm O O B O O O", "tags": "11111001000011011001110101010110000100111000010100101100000111001011101122211121121121111122211112121112121211111212221211212212111211111211122111111111111111111111", "positions_angstrom": [[6.063, 6.725, 9.834], [8.868, 0.601, 13.194], [1.816, 7.156, 11.849], [3.433, 0.3, 12.255], [7.1, 0.704, 9.841], [4.228, 0.771, 6.432], [3.615, 0.023, 8.787], [0.199, 5.322, 10.133], [8.544, 1.323, 6.548], [1.654, 8.799, 7.052], [7.317, 7.693, 6.53], [6.32, 3.353, 6.584], [8.754, 4.564, 14.362], [7.185, 3.219, 10.541], [10.498, 6.438, 8.974], [4.568, 8.065, 13.17], [0.582, 6.19, 11.439], [3.289, 8.769, 6.883], [4.272, 9.977, 7.402], [6.48, 7.554, 11.151], [0.692, 0.524, 12.591], [1.685, 8.799, 11.652], [1.027, 1.058, 6.264], [6.339, 2.144, 9.664], [3.034, 5.487, 8.449], [5.018, 1.742, 10.585], [7.544, 6.204, 7.172], [9.246, 4.729, 10.478], [8.376, 9.32, 8.412], [4.934, 0.814, 11.933], [8.534, 3.595, 11.353], [3.107, 3.1, 7.558], [0.102, 6.146, 7.394], [7.594, 2.522, 6.0], [7.888, 10.376, 6.132], [9.598, 2.367, 11.333], [9.104, 5.886, 6.865], [1.35, 9.315, 8.594], [1.971, 10.367, 11.783], [9.522, 10.426, 10.565], [7.97, 8.167, 15.888], [2.081, 4.222, 8.094], [1.308, 1.248, 7.869], [0.946, 4.78, 7.086], [2.177, 1.953, 5.485], [3.904, 2.413, 14.911], [8.712, 1.345, 8.193], [5.945, 8.394, 12.463], [7.343, 9.203, 7.132], [6.665, 4.953, 6.592], [5.451, 1.711, 13.194], [1.139, 9.95, 6.005], [5.929, 10.019, 12.066], [3.839, 6.217, 9.606], [8.544, 0.18, 9.316], [5.803, 9.532, 7.524], [6.145, 2.661, 8.063], [0.892, 7.412, 6.744], [7.179, 6.339, 8.751], [8.288, 3.983, 12.9], [1.219, 4.139, 9.541], [9.716, 0.877, 11.877], [2.012, 0.276, 8.98], [4.918, 3.121, 5.747], [2.937, 6.725, 10.793], [10.025, 1.533, 5.903], [1.715, 0.748, 10.444], [8.503, 7.73, 14.424], [5.147, 5.393, 10.196], [3.613, 2.255, 6.258], [4.782, 7.464, 9.082], [7.257, 8.343, 13.474], [1.67, 9.458, 22.863], [8.676, 7.786, 23.993], [-0.063, 5.35, 22.385], [-0.058, 6.149, 20.473], [8.694, 2.432, 21.716], [0.017, -0.093, 14.572], [8.686, 4.36, 22.89], [3.447, 0.808, 19.351], [5.426, 6.884, 20.027], [6.927, 6.541, 24.121], [6.307, 2.353, 15.186], [6.962, 0.87, 21.591], [5.174, 1.394, 23.567], [0.127, 9.962, 17.745], [5.296, 1.776, 19.831], [-0.072, 3.442, 21.357], [-0.204, 0.892, 21.552], [4.874, 9.842, 19.233], [3.417, 0.059, 23.4], [6.918, 0.058, 23.412], [5.174, 7.795, 23.986], [6.753, 8.533, 20.34], [3.373, 3.52, 21.18], [8.769, 6.166, 14.181], [3.388, 6.308, 20.421], [3.429, 8.981, 24.703], [1.56, 1.579, 19.83], [8.677, 1.39, 23.583], [4.934, 9.436, 17.152], [2.67, 1.704, 16.254], [6.717, 0.13, 19.679], [3.437, 5.353, 22.383], [3.35, 2.411, 17.992], [1.676, 1.394, 23.565], [8.892, 7.411, 18.366], [1.665, 6.888, 22.186], [7.211, 3.963, 19.126], [3.457, 0.986, 21.564], [7.261, 5.988, 20.411], [-0.03, 8.664, 20.694], [1.639, 2.447, 21.765], [5.187, 4.367, 22.88], [3.217, 0.029, 17.347], [-0.084, 0.056, 23.41], [5.167, 6.887, 22.181], [3.426, 6.539, 24.124], [5.344, 4.92, 19.368], [-0.078, 8.976, 24.712], [8.681, 9.888, 19.45], [8.758, 9.371, 17.383], [6.916, 8.979, 24.712], [4.462, 7.738, 15.97], [1.686, 4.364, 22.882], [-0.073, 6.536, 24.13], [6.889, 3.518, 21.318], [6.942, 5.351, 22.383], [2.146, 9.433, 19.75], [5.144, 7.406, 18.074], [-0.153, 6.206, 16.98], [5.176, 9.459, 22.851], [2.951, 8.12, 14.628], [7.642, 4.25, 15.488], [0.339, -0.096, 19.682], [8.67, 7.786, 20.372], [5.122, 2.468, 21.774], [1.673, 7.79, 23.992], [0.76, 1.778, 15.22], [8.208, 2.228, 19.68], [6.84, 10.172, 17.579], [8.68, 6.883, 22.185], [8.67, 9.454, 22.866], [1.552, 7.438, 20.185], [6.838, 3.321, 16.077], [1.539, 3.527, 16.423], [8.963, 0.179, 15.821], [1.964, 9.854, 14.685], [1.744, 7.342, 16.047], [3.24, 4.594, 18.525], [1.131, 6.738, 17.069], [9.828, 8.592, 14.099], [0.596, 3.156, 15.52], [6.592, 3.23, 17.376], [9.295, 6.146, 17.863], [8.626, 5.033, 18.21], [5.136, 2.194, 14.454], [7.064, 0.084, 14.601], [5.057, 10.228, 15.375], [10.152, 3.896, 14.844], [4.616, 6.747, 16.932], [1.772, 6.589, 18.31], [2.122, 6.878, 13.371], [4.261, 5.493, 16.814]]}, "notes_on_the_results": {"known_limit": "Where our DFT code holds a lanthanide's 4f shell in the core, it uses pslibrary's PAW files with an added f projector. That projector was set by agreement with VASP, so a repeat in VASP isn't wholly independent. "}, "run_times": ["melt and quench of 2 cells with the learned potential PET-MAD, 64 runs (164 atoms): 2,184 to 7,458 s each on 4 vCPUs (AMD EPYC, Intel Xeon).", "r²SCAN relaxation in our DFT code, 128 runs (164 atoms): 127 to 865 s each on 16 vCPUs (AMD EPYC, Intel Xeon).", "HSE06 single point in our DFT code, 4 runs (164 atoms): 640 to 742 s each on 16 vCPUs (AMD EPYC, Intel Xeon)."]}